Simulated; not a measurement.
{"formula": "ScRuGa", "space_group": "P-62m", "property": "optical response and colour of a metal", "method": {"name": "r²SCAN", "program": "dft", "known_error": "In our tests on 21 metals, its reflectance near 633 nm missed the measured one by 4 percentage points in the median, but by 19 to 28 in copper, TiN and AuAl₂, and in an earlier test by 38 in VN."}, "notes": ["The spectrum is that of independent particles, without local fields or spin–orbit coupling. The free electrons' damping isn't calculated, but taken as 0.1 eV. The transitions between bands are smeared by 0.1 eV, and their lifetimes, which would smooth peaks and dips, are left out.", "A reflectance is a flat surface's at normal incidence, and the colour is that of its mirror reflection in daylight. They and ε are means over polarisations. The film is free-standing and has that mean ε, and the sunlight is AM1.5G. The sphere is far smaller than the wavelength, and a value for a range is a mean over photon energy. The dip is the lowest clear local minimum from 390 to 750 nm, and its place is only rough.", "The lowest plasmon is taken as the first energy at which ε₁ rises through zero with an ε₂ under 2, or under 5 if that zero is sharp. The strongest peak of energy loss can lie far higher. Over 8 eV ε₁ often grazes zero, so the plasmon can be many eV wide, and another zero could have counted. Its energy hasn't been tested against measurement."], "caution": "The crystal's structure or ground state is in some doubt; see the notes after the results.", "structure": {"cell": {"a": 7.125, "c": 3.319}, "sites": [["Sc", "3f", 0.3815, 0, 0], ["Ru", "3g", 0.7339, 0, 0.5], ["Ga", "1a", 0, 0, 0], ["Ga", "2d", "1/3", "2/3", 0.5]], "relaxed_in": "r²SCAN", "starting_structure": "a guess, made by putting other elements into another crystal's structure, and relaxing or resizing it with learned potentials"}, "values": {"unscreened_plasma_energy_of_free_electrons_eV": 2.48, "least_unscreened_plasma_energy_over_polarisations_eV": 2.05, "polarisation_of_plasmon_and_onset": "along c", "lowest_plasmon_eV": 14.65, "interband_onset_eV": null, "reflectance_percent": {"450 nm": 51, "550 nm": 50, "633 nm": 52, "650 nm": 51}, "permittivity_at_633_nm": {"ε1": 10, "ε2": 24}, "dip_in_reflectance": {"wavelength_nm": 490, "reflectance_percent": 49}, "interband_ε2": {"0.5 eV": 29, "0.75 eV": 20, "1 eV": 25, "1.25 eV": 27, "1.5 eV": 24, "2 eV": 24, "3 eV": 20, "5 eV": 8.0}, "colour_CIELAB": {"L*": 77, "a*": 2, "b*": 0, "C*": 2}, "sunlight_absorbed_by_an_opaque_piece_percent": 48, "daylight_through_a_10_nm_film_percent": 21, "width_of_hyperbolic_range_eV": 0.0, "absorption_of_a_small_sphere_in_water_um2_per_um3": {"400 to 700 nm": 11, "700 to 1350 nm": 4.2}, "mean_interband_ε2_from_800_to_2500_nm": 24}, "ground_state": {"method": "r²SCAN", "program": "dft", "energy_above_hull_meV_per_atom": 0, "magnetic_order": "none"}, "notes_on_the_results": {"notes": ["The free electrons' plasma energy is 2.48 eV (2.0 across c and 3.2 along c). The plasmon is given for light polarised along c, where the crystal conducts best. That polarisation's ε₁ first rises through zero at 0.75 eV, but with an ε₂ of 15 that is too damped to count as a plasmon. The lowest zero that is sharp, or has little loss, is the plasmon at 14.65 eV.", "Up to 8 eV, the mean ε₂ of the transitions between bands has a local peak of 28 at 1.3 eV. For light polarised along c, the ε₂ of the transitions between bands is already over 1 at 0.3 eV, the lowest energy that is looked at, so no onset is given. A clear window, in which it stays under 1 just above the plasmon, is looked for only where the plasmon lies under 5 eV.", "At 633 nm, depending on the polarisation, it reflects 53% across c and 50% along c, a contrast of 2 points by the unrounded values.", "The absorption of a small sphere of it in water has no strong, clear peak between 0.5 and 5 eV, but rises to 67 μm² per μm³ by 5 eV. The sphere's plasmon needs ε₁ near −3.5 and a small ε₂.", "From 3.44 eV to 4.09 eV, ε₁ is negative for one polarisation and positive for another, and that is the widest of several such stretches. But to count as hyperbolic it has to be larger in size than ε₂ in both, and no such range is 0.05 eV wide. Within that stretch it comes nearest at 3.68 eV, where ε is −4.0 + 17i across c and 3.2 + 14i along c.", "The remaining notes are on the crystal's structure and ground state.", "Learned potentials relaxed some other structures of this formula and put them higher, and DFT didn't calculate them, so one may still be lower."]}, "run_times": {"this_property": ["r²SCAN single point with independent-particle optics (9 atoms, 468 k-points, 137 bands, k·p interpolation between the k-points): 2.6 min on 4 vCPUs (Intel Xeon)."]}}